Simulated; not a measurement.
{"formula": "ZnInGaSe2S2", "space_group": "P1", "property": "spin–orbit splittings at the band edges", "method": {"name": "r²SCAN with spin–orbit coupling", "program": "dft", "known_error": "In our tests on 11 semiconductors with no atom heavier than tellurium, r²SCAN's split-off energies were typically 5% under the measured ones (in Carrier and Wei, arXiv:cond-mat/0403409), while its gaps are usually too narrow, and its spin splittings have had only one test against measurement (Sakano et al., arXiv:1205.3005)."}, "notes": ["The bands, and so the gap, were made self-consistent with spin–orbit coupling, with no atom moved.", "The remaining notes are on the crystal's structure and ground state.", "The gap in r²SCAN is typically 20 to 30% too narrow, by our tests."], "structure": {"cell": {"a": 5.621, "b": 5.655, "c": 6.658, "alpha": 114.23, "beta": 114.99, "gamma": 89.98}, "sites": [["Zn", "1a", 0, 0, 0], ["In", "1a", 0.5017, 0.485, 0.0029], ["Ga", "1a", 0.7406, 0.2396, 0.5015], ["Se", "1a", 0.105, 0.6188, 0.7211], ["Se", "1a", 0.9079, 0.8836, 0.2812], ["S", "1a", 0.3746, 0.3548, 0.2643], ["S", "1a", 0.6311, 0.1052, 0.7382]], "relaxed_in": "r²SCAN", "starting_structure": "a calculated one from the Open Quantum Materials Database"}, "values": {"r²SCAN_gap_without_the_coupling_eV": 2.03, "r²SCAN_gap_with_the_coupling_eV": 1.97, "valence_top_at": "Γ", "conduction_bottom_at": "Γ", "valence_split_off_energy_eV": 0.23, "valence_spin_splitting_meV": 2, "valence_spin_splitting_coefficient_α_eV_Å": 0.13, "conduction_spin_splitting_meV": 1, "conduction_spin_splitting_coefficient_α_eV_Å": 0.13}, "ground_state": {"method": "r²SCAN", "program": "dft", "energy_above_hull_meV_per_atom": 18, "magnetic_order": "none"}, "notes_on_the_results": {"notes": ["Without the coupling, the valence edge at Γ has three levels within 170 meV. With it, the second pair of levels there lies 100 meV lower than the first, and the third 313 meV lower. That fits one threefold level which the crystal field has split, with a split-off energy of 232 meV, though the levels' orbitals weren't examined.", "Without the coupling, the conduction edge isn't a threefold level that lies clear of the other bands, so it gets no split-off energy.", "Spins at the valence edge: the band's two branches lie 1.7 meV apart. The edge lies 0.015 Å⁻¹ from Γ, where time reversal makes them meet, and under 1 meV higher than the band there. Near Γ they part by 2αk, with a linear coefficient α of 0.13 eV Å roughly along [2 −2 3], 0.06 roughly along [2 3 3], and next to nothing at right angles to both. The spins keep mostly to one axis, roughly along [2 3 3]. Their component along it makes up 93% of their squared length, with each direction of k weighted by its splitting squared. But the spin–orbit field that splits the branches keeps less to one axis than the spins do, since they follow it more fully along some axes than along others. The field's share, which is the largest α² over the sum of α² along α's three principal axes, is 83%, and counts as the overall share.", "Spins at the conduction edge: the band's two branches lie within 1 meV of each other. Near Γ they part by 2αk, with a linear coefficient α of 0.13 eV Å roughly across [3 2 0] and next to nothing along it. The spins circle round the point at right angles to k, in Rashba's pattern. Their component along any one axis makes up at most 54% of their squared length, with each direction of k weighted by its splitting squared."]}, "run_times": {"this_property": ["r²SCAN+SOC single point with band energies (7 atoms, 4×4×4 k-mesh, with a search for the band edges): 1.9 min on 16 vCPUs (AMD EPYC)."]}}